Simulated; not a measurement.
{"material": "MgEr on GaN(10-10)", "family": "contacts to nitride semiconductors", "design": {"semiconductor": "GaN", "face": "(10-10)", "contact": "MgEr"}, "name": "MgEr on GaN(10-10)", "semiconductor": "GaN", "semiconductor_face": "(10-10)", "contact": "MgEr", "contact_structure": "relaxed from COD 1524576", "contact_space_group": "Pm-3m", "spin": "none, so any magnetic order is left out", "terminating_element": null, "segregated_element": null, "method": "Periodic cells of alternating semiconductor and contact, each with two interfaces and its own orientation of the contact, which takes the strain. The learned potential PET-MAD chose each cell's endings and arrangement. Our DFT code then relaxed all but the semiconductor's middle in r²SCAN (PAW, 480 eV). That build's own runs of the bulk crystals set its energies and levels against tables of the crystals' lattices, energies of formation and HSE06 band edges. A barrier joins r²SCAN's Fermi level to the bulk's HSE06 band edges through the electrostatic potential in that middle, with spin–orbit coupling in the valence edge. It and the interface energy are means of the cell's two interfaces. The interface energy is against the bulk semiconductor and the strained contact, whose strain energy is the learned potential's, at the chemical potentials given, which are in the middle of any range that is left free, and against the pure element for any added atoms. That with no reservoir has each cell at the potentials that favour it least, of those that the two crystals allow. A relaxation has settled once its forces are under 0.12 eV/Å and the next step promises under 0.03 eV, or once they are under 0.35 eV/Å and two steps have gained under 0.03 eV.", "check_against_measurements": {"summary": "This method failed its comparison with measurements on such contacts. Against published electron barriers of 13 contacts on GaN and AlN, it was 1.16 eV off (root mean square), though studies of n-type and p-type layers differ by more than that among themselves. Within one study, the difference between two contacts was 1.00 eV off, which is worse than the 0.42 eV of predicting none. AlGaN₂, BN, most compounds and interface energies are unchecked. That comparison came before the search was made to favour stoichiometric faces, and a rerun of most of its cases was still worse than predicting none. The calculated gaps of GaN and AlN are 3.15 and 5.61 eV, against a measured 3.43 (Liu et al., MRS Proceedings) and 6.02 (Physical Review B 82, 075208, 2010). So these values are this method's, and aren't known to be a real contact's.", "properties": {}}, "notes": ["the 4f electrons of Er are held in the core, as for a trivalent atom", "every interface is clean and at 0 K; the search lets the outer 3 to 4 Å of each crystal mix, which for a reactive metal can take up most or all of the contact, as that may be only 11 Å thick", "the search is short and can miss the lowest arrangement, and the barriers have no image lowering or band bending", "the k-mesh is shifted to leave out the zone's centre, so states at a band's very edge aren't sampled; a negative barrier means that the Fermi level lies in the band, and its size is rough", "VASP supplied the band edges' small steps from the k-mesh to the true extrema, and the spin–orbit shift", "the learned potential was given Y in place of Er", "in choosing the cells, any more or less N than a stoichiometric face has was priced at whichever end of the semiconductor's range of chemical potentials favours it least"], "caution": "Some of these results are doubtful; see the notes after them.", "electron_barrier_eV": 1.1, "hole_barrier_eV": 2.05, "hse06_band_gap_eV": 3.15, "interface_energy_J_per_m2": -1.03, "interface_energy_with_no_reservoir_J_per_m2": -0.7, "values_are": "means over the cells", "cells_without_a_result": 0, "barrier_standard_error_eV": 0.27, "barrier_standard_error_is": "from the 0.27 eV by which such a contact's cells usually scatter", "chemical_potentials_against_the_elements_eV": {"Ga": -0.65, "N": -0.65, "Mg": -0.08, "Er": -0.08}, "cells": [{"contact_face": "(111)", "contact_strains_percent": [3.8, -2.4], "area_angstrom2": 49.7, "formula": "Er11Ga40Mg10N43", "electron_barrier_eV": 1.1, "hole_barrier_eV": 2.05, "interface_energy_J_per_m2": -1.03, "rough_electron_barriers_at_the_semiconductors_upper_and_lower_faces_from_the_field_in_its_middle_eV": [0.9, 1.3], "k_mesh": [6, 4, 1], "largest_force_eV_per_angstrom": 0.046, "relaxation_settled": true, "thickest_mixed_layer_angstrom": 2.9, "contact_atoms": 21, "contact_atoms_over_3.6_angstrom_from_the_semiconductors": 2, "structure_from_the_learned_potential": {"lattice_angstrom": [[0.0, 5.194, 0.0], [-9.565, 0.0, 0.0], [-2.569, 2.334, 30.468]], "species": ["Ga", "N", "Er", "Er", "Mg", "Ga", "Mg", "N", "Er", "N", "N", "N", "Ga", "Ga", "N", "Ga", "N", "N", "Ga", "N", "N", "Ga", "Ga", "Ga", "N", "Ga", "N", "Ga", "N", "Ga", "N", "Ga", "N", "Ga", "N", "Ga", "N", "Ga", "N", "Ga", "N", "Ga", "N", "Ga", "N", "Ga", "N", "Ga", "N", "Ga", "N", "Ga", "N", "Ga", "N", "Ga", "N", "Ga", "N", "Ga", "N", "Ga", "N", "Ga", "N", "Ga", "N", "Ga", "N", "Ga", "N", "Ga", "Ga", "Ga", "N", "N", "N", "N", "N", "Ga", "N", "Ga", "Ga", "Er", "Ga", "N", "N", "Er", "N", "Mg", "Mg", "Er", "Ga", "Er", "Mg", "Mg", "Er", "Er", "Mg", "Mg", "Er", "Er", "Mg", "Mg"], "cartesian_positions_angstrom": [[-4.201, 2.756, -12.274], [-8.312, 2.922, -10.787], [-8.149, 0.132, -10.655], [-4.799, 5.332, -10.715], [-1.574, 5.152, -10.2], [-0.225, 2.626, -9.274], [-6.764, 2.55, -9.289], [-6.438, 0.496, -9.349], [-3.183, 2.606, -9.278], [-3.274, 0.335, -9.222], [-0.041, 0.711, -9.156], [-9.548, 3.256, -7.414], [-6.378, 5.184, -7.451], [-9.559, 5.221, -7.363], [-6.366, 3.239, -7.412], [-3.2, 5.178, -7.302], [-3.183, 3.244, -7.215], [-4.813, 0.641, -6.459], [-7.946, 2.602, -6.457], [-7.954, 0.645, -6.464], [-1.591, 0.645, -6.427], [-4.83, 2.595, -6.416], [-1.561, 2.597, -6.395], [-4.792, 0.001, -4.604], [-4.791, 3.237, -4.586], [-1.591, 0.003, -4.584], [-1.581, 3.243, -4.583], [-7.965, 0.006, -4.615], [-7.975, 3.238, -4.615], [-6.377, 2.599, -3.682], [-6.377, 0.642, -3.682], [-3.188, 2.599, -3.682], [-3.188, 0.642, -3.682], [0.0, 2.599, -3.682], [0.0, 0.642, -3.682], [-3.188, 0.002, -1.841], [-3.188, 3.239, -1.841], [0.0, 0.002, -1.841], [0.0, 3.239, -1.841], [-6.377, 0.002, -1.841], [-6.377, 3.239, -1.841], [-4.783, 2.599, -0.92], [-4.783, 0.642, -0.92], [-1.594, 2.599, -0.92], [-1.594, 0.642, -0.92], [-7.971, 2.599, -0.92], [-7.971, 0.642, -0.92], [-1.594, 0.002, 0.92], [-1.594, 3.239, 0.92], [-7.971, 0.002, 0.92], [-7.971, 3.239, 0.92], [-4.783, 0.002, 0.92], [-4.783, 3.239, 0.92], [-3.188, 2.599, 1.841], [-3.188, 0.642, 1.841], [0.0, 2.599, 1.841], [0.0, 0.642, 1.841], [-6.377, 2.599, 1.841], [-6.377, 0.642, 1.841], [0.0, 0.002, 3.682], [0.0, 3.239, 3.682], [-6.377, 0.002, 3.682], [-6.377, 3.239, 3.682], [-3.188, 0.002, 3.682], [-3.188, 3.239, 3.682], [-1.6, 2.586, 4.602], [-1.595, 0.63, 4.579], [-7.97, 2.62, 4.6], [-7.96, 0.666, 4.56], [-4.782, 2.612, 4.629], [-4.791, 0.649, 4.613], [-7.94, 5.219, 6.337], [-1.585, 5.146, 6.384], [-4.778, 5.224, 6.445], [-1.603, 3.198, 6.473], [-7.987, 3.261, 6.481], [-4.775, 3.264, 6.515], [-9.56, 0.567, 7.242], [-3.161, 0.632, 7.31], [-0.033, 2.469, 7.371], [-6.394, 0.739, 7.387], [-6.391, 2.716, 7.451], [-3.175, 2.584, 7.448], [-8.746, 4.81, 9.102], [-5.962, 0.251, 9.28], [-9.482, 2.74, 9.29], [-6.54, 3.568, 9.294], [-3.027, 5.242, 9.405], [-3.067, 2.932, 9.407], [-7.756, 2.294, 10.364], [-4.88, 2.691, 10.395], [-1.366, 2.654, 10.883], [-0.218, 0.052, 11.882], [-6.591, 5.092, 12.143], [-3.091, 5.152, 12.932], [-8.4, 2.502, 13.271], [-0.272, 5.119, 14.776], [-4.894, 2.542, 13.927], [-1.867, 2.528, 16.193], [-6.11, 5.137, 15.496], [-7.986, 2.528, 16.425], [-3.104, 5.123, 18.223], [0.041, 5.096, 18.011], [-4.888, 2.531, 17.264]]}, "structure_relaxed_in_r2scan": {"lattice_angstrom": [[0.0, 5.194, 0.0], [-9.565, 0.0, 0.0], [-2.636, 2.315, 30.23]], "species": ["Ga", "N", "Er", "Er", "Mg", "Ga", "Mg", "N", "Er", "N", "N", "N", "Ga", "Ga", "N", "Ga", "N", "N", "Ga", "N", "N", "Ga", "Ga", "Ga", "N", "Ga", "N", "Ga", "N", "Ga", "N", "Ga", "N", "Ga", "N", "Ga", "N", "Ga", "N", "Ga", "N", "Ga", "N", "Ga", "N", "Ga", "N", "Ga", "N", "Ga", "N", "Ga", "N", "Ga", "N", "Ga", "N", "Ga", "N", "Ga", "N", "Ga", "N", "Ga", "N", "Ga", "N", "Ga", "N", "Ga", "N", "Ga", "Ga", "Ga", "N", "N", "N", "N", "N", "Ga", "N", "Ga", "Ga", "Er", "Ga", "N", "N", "Er", "N", "Mg", "Mg", "Er", "Ga", "Er", "Mg", "Mg", "Er", "Er", "Mg", "Mg", "Er", "Er", "Mg", "Mg"], "cartesian_positions_angstrom": [[-4.158, 2.8, -12.21], [-8.304, 2.964, -10.73], [-8.134, 0.162, -10.612], [-4.796, 5.375, -10.66], [-1.56, 5.199, -10.212], [-0.223, 2.607, -9.27], [-6.714, 2.581, -9.277], [-6.437, 0.502, -9.328], [-3.159, 2.642, -9.307], [-3.254, 0.4, -9.214], [-0.017, 0.68, -9.138], [-9.549, 3.249, -7.404], [-6.384, 5.187, -7.433], [-9.558, 5.212, -7.357], [-6.374, 3.243, -7.39], [-3.2, 5.188, -7.309], [-3.187, 3.243, -7.25], [-4.81, 0.644, -6.452], [-7.953, 2.6, -6.456], [-7.957, 0.645, -6.449], [-1.592, 0.645, -6.423], [-4.826, 2.598, -6.424], [-1.567, 2.596, -6.41], [-4.791, 0.0, -4.606], [-4.789, 3.239, -4.586], [-1.593, 0.002, -4.589], [-1.584, 3.243, -4.585], [-7.966, 0.003, -4.612], [-7.975, 3.238, -4.608], [-6.377, 2.599, -3.682], [-6.377, 0.642, -3.682], [-3.188, 2.599, -3.682], [-3.188, 0.642, -3.682], [0.0, 2.599, -3.682], [0.0, 0.642, -3.682], [-3.188, 0.002, -1.841], [-3.188, 3.239, -1.841], [0.0, 0.002, -1.841], [0.0, 3.239, -1.841], [-6.377, 0.002, -1.841], [-6.377, 3.239, -1.841], [-4.783, 2.599, -0.92], [-4.783, 0.642, -0.92], [-1.594, 2.599, -0.92], [-1.594, 0.642, -0.92], [-7.971, 2.599, -0.92], [-7.971, 0.642, -0.92], [-1.594, 0.002, 0.92], [-1.594, 3.239, 0.92], [-7.971, 0.002, 0.92], [-7.971, 3.239, 0.92], [-4.783, 0.002, 0.92], [-4.783, 3.239, 0.92], [-3.188, 2.599, 1.841], [-3.188, 0.642, 1.841], [0.0, 2.599, 1.841], [0.0, 0.642, 1.841], [-6.377, 2.599, 1.841], [-6.377, 0.642, 1.841], [0.0, 0.002, 3.682], [0.0, 3.239, 3.682], [-6.377, 0.002, 3.682], [-6.377, 3.239, 3.682], [-3.188, 0.002, 3.682], [-3.188, 3.239, 3.682], [-1.6, 2.583, 4.609], [-1.596, 0.628, 4.587], [-7.972, 2.614, 4.603], [-7.961, 0.662, 4.561], [-4.782, 2.609, 4.631], [-4.787, 0.648, 4.611], [-7.941, 5.211, 6.352], [-1.585, 5.139, 6.407], [-4.782, 5.219, 6.454], [-1.607, 3.189, 6.47], [-8.0, 3.251, 6.458], [-4.778, 3.259, 6.497], [-9.555, 0.55, 7.272], [-3.165, 0.616, 7.345], [-0.032, 2.462, 7.374], [-6.392, 0.727, 7.378], [-6.403, 2.704, 7.43], [-3.184, 2.58, 7.447], [-8.765, 4.798, 9.124], [-5.995, 0.221, 9.28], [-9.518, 2.778, 9.286], [-6.586, 3.54, 9.222], [-3.053, 5.233, 9.424], [-3.115, 2.967, 9.387], [-7.767, 2.281, 10.32], [-4.943, 2.736, 10.362], [-1.425, 2.675, 10.819], [-0.395, 0.068, 11.864], [-6.635, 5.15, 12.117], [-3.093, 5.191, 13.034], [-8.468, 2.552, 13.207], [0.003, 5.154, 14.686], [-5.061, 2.58, 13.807], [-1.632, 2.565, 16.025], [-5.984, 5.173, 15.375], [-7.88, 2.56, 16.305], [-3.042, 5.166, 17.987], [0.037, 5.125, 17.865], [-4.823, 2.554, 17.054]]}}], "notes_on_the_results": {"notes": ["in its cell the two crystals have mixed, so the interface isn't abrupt: the barrier there is that of the mixed layer found, and not of the contact's own crystal and face, and the interface energy includes the heat of that reaction, as far as this thin cell and short search let it go", "the search could add or remove atoms at the chemical potentials given, as if from a reservoir, and the interface energy includes what that gained; had the two crystals been their only source, with pure elements left over, the same cells would give −0.70 J/m², or less if those elements reacted in turn", "the bulk lattices, and any relaxation that isn't's, with its printed forces, are from older builds, which hold a lanthanide's 4f shell in the core by other PAW files: pslibrary's, with an added f projector"]}, "run_times": ["structure search with the learned potential PET-MAD (104 atoms): 796 s on 16 vCPUs (AMD EPYC).", "r²SCAN relaxation in our DFT code (104 atoms): 129 s on 16 vCPUs (AMD EPYC).", "r²SCAN single point of a contact's cell in our DFT code (104 atoms): 71 s on 16 vCPUs (AMD EPYC).", "r²SCAN single point of the bulk semiconductor in our DFT code (4 atoms): 3 s on 16 vCPUs (AMD EPYC).", "r²SCAN single points of the bulk references in our DFT code, 3 runs (2 to 4 atoms): 4 to 7 s each on 8 vCPUs (AMD EPYC, Intel Xeon).", "r²SCAN single points of the bulk references in our DFT code, 3 runs (2 to 4 atoms): 5 to 7 s each on 16 vCPUs (AMD EPYC, Intel Xeon)."]}